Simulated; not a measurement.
{"formula": "Sc2Ni6Ga", "space_group": "C2/m", "property": "Bader charges", "method": {"name": "r²SCAN, with Bader's analysis of the density", "program": "our DFT code", "known_error": "In our tests on over 100 crystals, our DFT code's and VASP's mean charges of an element differed by 0.01 e in the median, and by about 0.3 e at most, in perchlorates, where our DFT code's match a calculation with all the electrons."}, "notes": ["A Bader charge is not an oxidation state: in a salt it's usually smaller, and in an alloy it also counts how the atoms share the space.", "Our own script averages the atoms' charges, and gives any maximum of the density on a bond between two like atoms of a non-metal or metalloid to those atoms.", "Electrons between the atoms, as in an electride, count as an atom's unless the density has a maximum there."], "structure": {"cell": {"a": 8.546, "b": 5.051, "c": 5.658, "beta": 102.99}, "sites": [["Sc", "4i", 0.3529, 0, 0.151], ["Ni", "4i", 0.1223, 0, 0.6743], ["Ni", "8j", 0.1322, 0.2644, 0.3329], ["Ga", "2a", 0, 0, 0]], "relaxed_in": "r²SCAN", "starting_structure": "a calculated one from the Alexandria database"}, "values": {"mean_charges_e": {"Sc": 1.59, "Ni": -0.52, "Ga": -0.07}, "mean_basin_volumes_Å3": {"Sc": 10.7, "Ni": 13.9, "Ga": 14.0}}, "ground_state": {"method": "r²SCAN", "program": "our DFT code", "energy_above_hull_meV_per_atom": 50, "magnetic_order": "none"}, "run_times": {"this_property": ["Our DFT code, r²SCAN single point with Bader charges (9 atoms, 756 k-points): 18 s on 16 vCPUs (AMD EPYC)."]}}